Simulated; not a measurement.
{"molecule": "Pd(CO)3", "what": "How tricarbonylpalladium ionises, takes up an electron and breaks into ions, in the gas", "formula": "C3O3Pd", "ligands": {"CO": "carbonyl"}, "about": "Each species is calculated as one molecule in vacuum, in its lowest form found. Molecules are chosen to fill series, and some have never been made.", "series": ["The ions of M(CO)3, in the gas", "The ions of Pd(CO)ₙ, in the gas", "Ions by the loss of CO from M(CO)3, in the gas", "Ions by the loss of CO from Pd(CO)ₙ, in the gas"], "method": {"program": "PySCF 2.15.1, with density fitting. Our own code converges most of its orbitals, by direct minimisation, moves the atoms, and does some of its sums in a faster order.", "structures": "Relaxed in ωB97X-D3(BJ) and def2-TZVP (def2-SVP on C and H past 12 atoms), with core potentials beyond Kr, and with diffuse s and p functions for an anion. Differences of its forces gave the harmonic vibrations. Hirshfeld's charges and spins rest on spherical, spin-restricted Hartree–Fock atoms in their ground configurations, with fractional fillings.", "search": "A neutral's shapes, conformers and spins were searched with the learned potential OrbMol-v2, and then with DFT. Each ion was relaxed in its likely spins, first in def2-SVP, from the neutral's structure, from forms that the potential proposed and, with up to 8 atoms, from stretched and bent ones. It's the lowest form that any start reached, even if its bonds changed. Other isomers weren't searched for, and may lie lower.", "energies": "Differences of single points on those structures, with all electrons and scalar relativity (X2C), in x2c-TZVPPall with diffuse s, p and d functions (on H, x2c-TZVPall with a diffuse s). Each electronic state is the lowest found in ωB97X-D3(BJ), and the other methods start from it. Open shells are unrestricted, and so is a singlet where that was found to lower it. The main method is ωB97M-V, whose VV10 term is added after convergence, and B2GP-PLYP is a double hybrid. Each species has the spin that is lowest in ωB97M-V, unless all three other functionals put another lower. PBE0, and r²SCAN more so, tend to spread a hole or an extra electron too widely, which makes such ions too stable. An anion counts only if it holds its electron, in ωB97M-V and at its own structure, since the energy of one that doesn't depends on the basis.", "CCSD(T)": "On BHandHLYP's determinant of the same state, in x2c-QZVPPall with diffuse s to f functions (on H, x2c-TZVPPall with diffuse s and p). The empty orbitals are cut to the natural ones with fillings over about 10⁻⁴, and MP2 adds the rest. The valence is correlated, with the outer core of groups 1 to 12 and the filled d shell of groups 13 and 14. It isn't extrapolated to a complete basis.", "shared_terms": "Every method's value includes the same spin–orbit shift, from two-component X2C with Boettger's screening, in a split-valence basis, with 30% exact and 70% non-collinear Slater exchange, whose spin part is scaled where a transition metal's spin would otherwise change. In tests that scaling itself lowered a state by up to 0.14 eV (2% of an ionisation energy), and which states had it isn't recorded. The shift can also miss much of a degenerate level's lowering, which matters most in small radicals of heavy metals. Adiabatic values and thresholds are for 0 K, with the same unscaled zero-point energies. Vertical ones have none. An affinity is positive where the anion lies below the neutral.", "neutrals_whose_search_was_refined_in_PBE0-D3(BJ)_in_dft": ["Pd(CO)3", "Pd(CO)2", "CO"]}, "checks_against_measurements": ["On 24 measured vertical ionisation energies of transition metals' compounds (d⁰ and d¹⁰ halides and oxides, metallocenes and two carbonyls), ωB97M-V is off by a mean of 0.22 eV (2.3%), which passes the limit of 5% that was set beforehand, as do its trends. It had no case like this one, so this counts as unchecked.", "On 23 measured adiabatic ionisation energies of transition metals' compounds (small oxides, carbonyls, Cp compounds and three monofluorides), ωB97M-V is off by a mean of 0.22 eV (2.9%), which passes the limit of 5% that was set beforehand, as do its trends. It had no case like this one, so this counts as unchecked.", "On 36 measured adiabatic electron affinities of transition metals' compounds (mostly oxides and carbonyls, with only two halides), ωB97M-V is off by a mean of 0.20 eV (9.8%), which passes the limit of 12% that was set beforehand, as do its trends. It had no case like this one, so this counts as unchecked.", "On 14 measured vertical detachment energies (two thirds of them of metal halides' closed-shell anions), ωB97M-V is off by a mean of 0.13 eV (2.7%), but that is too few to judge. It gave no value for 1 more. Its mean signed error is -2.0%, and its largest is 0.22 eV. Its differences between related molecules are 17% off, and 5 of the 5 that are clearly not zero have the right sign. The other methods' mean errors are PBE0-D3(BJ) 11.1% on 14, r²SCAN-D4 15.0% on 14, B2GP-PLYP-D3(BJ) 5.4% on 14, CCSD(T) 1.2% on 14.", "On 16 measured thresholds of dissociative ionisation (of halomethanes, three hydrides and three carbonyls), ωB97M-V is off by a mean of 0.25 eV (2.1%), which passes the limit of 3% that was set beforehand, as do its trends. It had no case like this one, so this counts as unchecked.", "Vertical affinities and the other thresholds have no check of their own."], "check_of_the_search": "120 of these molecules, of up to 25 atoms, were drawn at random and calculated again from other starts, with twice the search. Of 63 main-group ones, 59 kept their ionisation energies and adiabatic affinity within 0.05 eV (about 0.5% of an ionisation energy), and in 1 a value changed by over 0.2 eV or only one search found the ion. Of 57 with a transition metal, 54 kept their ionisation energies and adiabatic affinity within 0.05 eV (about 0.5% of an ionisation energy), and in none a value changed by over 0.2 eV or only one search found the ion.", "check_in_a_second_code": "Psi4 1.11 repeated ωB97M-V's single points for 56 small molecules drawn at random, from its own first guess and with no search for the electronic state. Of 99 adiabatic ionisation energies and affinities, 88 agree within 0.02 eV (about 0.2% of an ionisation energy, or 1% of an affinity), and 9 differ by over 0.1 eV. In 8 of those Psi4's total energies are the higher, as they would be if it stopped in a higher state. The median difference is 0.3 meV. ", "doubts": ["Some of these results are doubtful; see the notes after them."], "ionisation": {"vertical_ionisation_energy": {"eV": {"ωB97M-V": 9.05, "PBE0-D3(BJ)": 9.16, "r²SCAN-D4": 9.33, "B2GP-PLYP-D3(BJ)": 9.38, "CCSD(T)": 9.09}, "agreement": "They agree on its sign, and span 0.33 eV (4% of ωB97M-V's).", "of_which_eV": {"spin–orbit": -0.09}}, "adiabatic_ionisation_energy": {"eV": {"ωB97M-V": 8.14, "PBE0-D3(BJ)": 8.33, "r²SCAN-D4": 8.6, "B2GP-PLYP-D3(BJ)": 8.56, "CCSD(T)": 8.27}, "agreement": "They agree on its sign, and span 0.46 eV (6% of ωB97M-V's).", "of_which_eV": {"zero-point": 0.01, "spin–orbit": 0.0}}, "the_ion's_relaxation_from_the_neutral's_structure_in_ωB97M-V_eV": -1.01, "the_orbital_that_is_emptied_in_ωB97M-V": {"percent_on": {"Pd 4d": 62, "C 2s": 14, "C 2p": 12, "O 2p": 8}, "rms_radius_Å": 1.5, "without_that_electron_it_is_a": "doublet"}}, "attachment": {"vertical_electron_affinity": {"eV": {"ωB97M-V": 0.49, "PBE0-D3(BJ)": 0.8, "r²SCAN-D4": 0.98, "B2GP-PLYP-D3(BJ)": 0.66, "CCSD(T)": 0.57}, "agreement": "They agree on its sign, and span 0.49 eV (100% of ωB97M-V's).", "of_which_eV": {"spin–orbit": 0.0}}, "adiabatic_electron_affinity": {"eV": {"ωB97M-V": 0.6, "PBE0-D3(BJ)": 0.97, "r²SCAN-D4": 1.22, "B2GP-PLYP-D3(BJ)": 0.87, "CCSD(T)": 0.76}, "agreement": "They agree on its sign, and span 0.62 eV (103% of ωB97M-V's).", "of_which_eV": {"zero-point": 0.01, "spin–orbit": 0.0}}, "anion's_vertical_detachment_energy": {"eV": {"ωB97M-V": 0.77, "PBE0-D3(BJ)": 1.07, "r²SCAN-D4": 1.24, "B2GP-PLYP-D3(BJ)": 0.93, "CCSD(T)": 0.83}, "agreement": "They agree on its sign, and span 0.47 eV (61% of ωB97M-V's).", "of_which_eV": {"spin–orbit": 0.0}}, "the_ion's_relaxation_from_the_neutral's_structure_in_ωB97M-V_eV": -0.1, "the_extra_electron's_orbital_in_the_relaxed_anion_in_ωB97M-V": {"percent_on": {"C 2p": 65, "O 2p": 22, "beyond the free atoms' filled and partly filled shells": 13}, "rms_radius_Å": 2.5, "without_that_electron_it_is_a": "singlet"}}, "breaking": {"a_threshold_is": "The least energy that an electron has to bring, for two parts at rest in their lowest forms. An ion can appear later than that, since no barrier or rate of breaking is calculated, and attachment happens only at the molecule's resonances, which aren't calculated either. A negative threshold means that the step gives out energy. To break a bond into neutrals or an ion pair, an electron usually has to excite the molecule first, which can take several eV more than the energy given. Only the breaks that are listed were calculated, and another, such as one within a ligand or the loss of H2 or HX, may need less.", "breaks": [{"parts": [{"species": "Pd(CO)2", "name": "dicarbonylpalladium", "spins": {"Pd(CO)2": "singlet", "Pd(CO)2⁺": "doublet", "Pd(CO)2⁻": "doublet"}, "in_ωB97M-V_eV": {"adiabatic ionisation energy": 8.2, "adiabatic electron affinity": 0.35}}, {"species": "CO", "name": "carbon monoxide", "spins": {"CO": "singlet", "CO⁺": "doublet"}, "in_ωB97M-V_eV": {"adiabatic ionisation energy": 14.21}, "notes": ["No form of CO⁻ was found that holds its electron and lies less than 1 eV above CO, in ωB97X-D3(BJ) and without zero-point energy."]}], "thresholds": [{"bond dissociation energy at 0 K": "Pd(CO)3 → Pd(CO)2 + CO", "eV": {"ωB97M-V": 0.64, "PBE0-D3(BJ)": 0.79, "r²SCAN-D4": 0.96, "B2GP-PLYP-D3(BJ)": 0.79, "CCSD(T)": 0.66}, "agreement": "They agree on its sign, and span 0.32 eV (50% of ωB97M-V's).", "of_which_eV": {"zero-point": -0.06, "spin–orbit": 0.01}}, {"dissociative ionisation": "e⁻ + Pd(CO)3 → Pd(CO)2⁺ + CO + 2 e⁻", "eV": {"ωB97M-V": 8.83, "PBE0-D3(BJ)": 9.22, "r²SCAN-D4": 9.67, "B2GP-PLYP-D3(BJ)": 9.42, "CCSD(T)": 9.13}, "agreement": "They agree on its sign, and span 0.84 eV (10% of ωB97M-V's).", "of_which_eV": {"zero-point": -0.04, "spin–orbit": -0.01}, "dissociation_energy_of_Pd(CO)3⁺_into_these_in_ωB97M-V_eV": 0.69}, {"dissociative ionisation": "e⁻ + Pd(CO)3 → Pd(CO)2 + CO⁺ + 2 e⁻", "eV": {"ωB97M-V": 14.85, "PBE0-D3(BJ)": 14.77, "r²SCAN-D4": 14.79, "B2GP-PLYP-D3(BJ)": 14.82, "CCSD(T)": 14.66}, "agreement": "They agree on its sign, and span 0.19 eV (1% of ωB97M-V's).", "of_which_eV": {"zero-point": -0.06, "spin–orbit": 0.01}, "dissociation_energy_of_Pd(CO)3⁺_into_these_in_ωB97M-V_eV": 6.71}, {"dissociative attachment": "e⁻ + Pd(CO)3 → Pd(CO)2⁻ + CO", "eV": {"ωB97M-V": 0.28, "PBE0-D3(BJ)": 0.15, "r²SCAN-D4": 0.13, "B2GP-PLYP-D3(BJ)": 0.31, "CCSD(T)": 0.21}, "agreement": "They agree on its sign, and span 0.18 eV (64% of ωB97M-V's).", "of_which_eV": {"zero-point": -0.08, "spin–orbit": -0.01}, "dissociation_energy_of_Pd(CO)3⁻_into_these_in_ωB97M-V_eV": 0.88}, {"ion pair": "e⁻ + Pd(CO)3 → Pd(CO)2⁻ + CO⁺ + e⁻", "eV": {"ωB97M-V": 14.5, "PBE0-D3(BJ)": 14.12, "r²SCAN-D4": 13.96, "B2GP-PLYP-D3(BJ)": 14.33, "CCSD(T)": 14.21}, "agreement": "They agree on its sign, and span 0.54 eV (4% of ωB97M-V's).", "of_which_eV": {"zero-point": -0.07, "spin–orbit": -0.01}}]}], "notes": ["In ωB97M-V the lowest dissociative ionisation here is e⁻ + Pd(CO)3 → Pd(CO)2⁺ + CO + 2 e⁻, at 8.83 eV. It's the lowest in the other methods too."]}, "structures": [{"species": "Pd(CO)3", "spin": "singlet", "in_ωB97X-D3(BJ)": {"parts": [{"part": "Pd", "count": 1, "Hirshfeld_charge_e": 0.34}, {"part": "CO", "count": 3, "distances_Å": {"Pd–C": 1.987}, "Hirshfeld_charge_e": -0.11}], "angles_degrees": {"C–Pd–C": [120]}, "zero_point_energy_eV": 0.596, "harmonic_wavenumbers_cm⁻¹": "46 55 57 216 219 253 319 320 351 357 439 440 2164 2164 2219", "atoms_Å": "Pd 0.000 0.000 0.000; C -0.666 0.045 -1.871; O -1.042 0.071 -2.938; C 1.576 1.094 0.514; O 2.475 1.717 0.805; C -0.901 -1.139 1.356; O -1.411 -1.787 2.131"}}, {"species": "Pd(CO)3⁺", "spin": "doublet", "⟨S²⟩_in_ωB97M-V": 0.75, "starts_relaxed": {"by the learned potential": 16, "by DFT": 6}, "in_ωB97X-D3(BJ)": {"parts": [{"part": "Pd", "count": 1, "Hirshfeld_charge_e": 0.6, "Hirshfeld_spin": 0.77}, {"part": "CO", "count": 1, "distances_Å": {"Pd–C": 2.103}, "Hirshfeld_charge_e": 0.13, "Hirshfeld_spin": 0.08}, {"part": "CO", "count": 2, "distances_Å": {"Pd–C": 2.065}, "Hirshfeld_charge_e": 0.14, "Hirshfeld_spin": 0.07}], "angles_degrees": {"C–Pd–C": [97, 166]}, "zero_point_energy_eV": 0.606, "harmonic_wavenumbers_cm⁻¹": "58 66 71 214 240 244 261 287 293 345 358 397 2308 2309 2332", "atoms_Å": "Pd 0.000 0.000 0.000; C -0.734 0.116 -1.967; O -1.124 0.178 -3.012; C 0.429 2.007 0.229; O 0.648 3.099 0.312; C -0.251 -2.035 0.248; O -0.401 -3.137 0.342"}}, {"species": "Pd(CO)3⁻", "spin": "doublet", "⟨S²⟩_in_ωB97M-V": 0.76, "starts_relaxed": {"by the learned potential": 16, "by DFT": 7}, "in_ωB97X-D3(BJ)": {"parts": [{"part": "Pd", "count": 1, "Hirshfeld_charge_e": 0.23, "Hirshfeld_spin": 0.12}, {"part": "CO", "count": 3, "distances_Å": {"Pd–C": 1.935}, "Hirshfeld_charge_e": -0.41, "Hirshfeld_spin": 0.29}], "angles_degrees": {"C–Pd–C": [120]}, "zero_point_energy_eV": 0.589, "harmonic_wavenumbers_cm⁻¹": "51 53 56 279 295 297 368 369 401 404 482 483 1962 1963 2036", "atoms_Å": "Pd 0.000 0.000 0.000; C -0.654 -0.018 -1.821; O -1.043 -0.032 -2.909; C 1.420 1.213 0.507; O 2.270 1.935 0.810; C -0.758 -1.204 1.311; O -1.209 -1.926 2.093"}}], "notes_on_the_results": {"doubts": ["CCSD(T) is unsure, since its triples move it by 0.62 eV for e⁻ + Pd(CO)3 → Pd(CO)2⁺ + CO + 2 e⁻."]}, "run_times": ["ωB97X-D3(BJ) relaxations of a neutral species, with its vibrations, and its single points in four functionals and with spin–orbit coupling, and its ions at that structure, its Hartree–Fock orbitals and its dipole in small fields, in PySCF (7 atoms): 469 s on 8 vCPUs (AMD EPYC).", "CCSD(T) in a quadruple-zeta basis, in PySCF, 6 runs (7 atoms): 305 to 3,175 s each on 32 vCPUs (AMD EPYC, Intel Xeon).", "search over the ions' shapes, conformers and spins, with the learned potential OrbMol-v2, 2 runs (5 to 7 atoms): 24 to 27 s each on 4 vCPUs (AMD EPYC).", "ωB97X-D3(BJ) relaxations of a cation, with its vibrations, and its single points in four functionals and with spin–orbit coupling, in PySCF (7 atoms): 798 s on 8 vCPUs (AMD EPYC).", "ωB97X-D3(BJ) relaxations of an anion, with its vibrations, and its single points in four functionals and with spin–orbit coupling, in PySCF (7 atoms): 676 s on 8 vCPUs (AMD EPYC).", "ωB97X-D3(BJ) relaxations of a neutral species, with its vibrations, and its single points in four functionals and with spin–orbit coupling, and its ions at that structure, its Hartree–Fock orbitals and its dipole in small fields, in PySCF, 2 runs (2 to 5 atoms): 21 to 472 s each on 4 vCPUs (AMD EPYC).", "CCSD(T) in a quadruple-zeta basis, in PySCF, 6 runs (5 atoms): 121 to 694 s each on 16 vCPUs (AMD EPYC, Intel Xeon).", "ωB97X-D3(BJ) relaxations of a cation, with its vibrations, and its single points in four functionals and with spin–orbit coupling, in PySCF, 2 runs (2 to 5 atoms): 26 to 289 s each on 4 vCPUs (AMD EPYC).", "ωB97X-D3(BJ) relaxations of an anion, with its vibrations, and its single points in four functionals and with spin–orbit coupling, in PySCF (5 atoms): 609 s on 4 vCPUs (AMD EPYC).", "CCSD(T) in a quadruple-zeta basis, in PySCF, 2 runs (2 atoms): 7 to 11 s each on 4 vCPUs (AMD EPYC).", "ωB97X-D3(BJ) relaxations of an anion, in PySCF (2 atoms): 14 s on 4 vCPUs (AMD EPYC)."]}